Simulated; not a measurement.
{"formula": "Ag3SbTe4", "space_group": "Pmn2_1", "property": "phonon spectrum", "method": {"name": "harmonic phonons by finite displacements in r²SCAN+rVV10", "program": "The DFT code for the forces and phonopy 4.13 for the interpolation, with our own scripts for the force constants and sums", "known_error": "In our tests on crystals that r²SCAN makes metals without moments, the entropy at 298 K was typically 2% from the measured one and at worst 13% too low (13 crystals), the highest optical frequency at Γ, without any longitudinal shift, typically 4% and at worst 14% (14), and the zone's boundary wasn't tested."}, "notes": ["The force constants are from frozen waves at 8 distinct wavevectors, on a superlattice that is at least 14 Å across. The softest waves were calculated again with more k-points.", "The electrons are smeared by 0.15 eV, which weakens any anomaly that comes from the Fermi surface.", "The sums over the modes are given whether or not the crystal survives to each temperature, and leave out anharmonicity, thermal expansion and the electrons' part.", "The k-points can move a metal's low modes far: in our tests a denser mesh raised one by half in one metal, and made a large imaginary one real in another.", "An instability that the Fermi surface causes between the calculated wavevectors could be missed, as could a weak one to a uniform strain.", "The Debye temperature is that of a Debye spectrum with the same mean frequency, and can lie far from the usual one, which rests on the sound waves.", "The dispersion's lines are in the reciprocal axes of the conventional cell, and run from Γ up to the wave that doubles the primitive cell. A point with * is interpolated, which is least sure for the lowest branches, and can make a real mode imaginary.", "Wavevectors q are in the reciprocal axes of the conventional cell.", "The values leave out spin–orbit coupling.", "The remaining notes are on the crystal's structure and ground state.", "r²SCAN+rVV10 puts Cu's and Ag's filled d levels too high, so such a compound's gap is typically 0.6 to 1.1 eV too narrow, and can close."], "caution": "Some of these results are doubtful; see the notes after them.", "values": {"has_imaginary_modes": false, "highest_frequency_cm-1": 187, "optical_frequencies_at_gamma_cm-1": [15, 18, 21, 24, 29, 29, 30, 30, 36, 44, 44, 46, 48, 52, 78, 78, 86, 89, 92, 96, 102, 111, 116, 116, 121, 125, 125, 127, 129, 130, 132, 133, 135, 135, 136, 140, 141, 147, 151, 174, 175, 177, 180, 181, 185], "frequencies_at_zone_boundary_cm-1": {"q = (1/2, 1/2, 1/2)": [15, 15, 26, 26, 26, 26, 31, 31, 32, 32, 42, 42, 44, 44, 46, 46, 82, 82, 83, 83, 85, 85, 93, 93, 116, 116, 121, 121, 125, 125, 128, 128, 132, 132, 135, 135, 138, 138, 142, 142, 143, 143, 175, 175, 180, 180, 186, 186], "q = (1/2, 1/2, 0)": [16, 16, 24, 24, 25, 25, 32, 32, 33, 33, 40, 40, 48, 48, 49, 49, 69, 69, 72, 72, 91, 91, 100, 100, 113, 113, 121, 121, 125, 125, 126, 126, 131, 131, 135, 135, 136, 136, 143, 143, 147, 147, 175, 175, 178, 178, 185, 185], "q = (0, 0, 1/2)": [16, 16, 21, 21, 21, 21, 24, 24, 26, 26, 38, 38, 39, 39, 46, 46, 69, 69, 87, 87, 89, 89, 97, 97, 117, 117, 119, 119, 126, 126, 128, 128, 132, 132, 135, 135, 135, 135, 140, 140, 146, 146, 176, 176, 179, 179, 186, 186], "q = (0, 1/2, 0)": [16, 19, 19, 19, 22, 22, 23, 26, 27, 28, 36, 38, 41, 46, 46, 48, 61, 61, 82, 86, 89, 92, 95, 102, 116, 119, 119, 121, 124, 124, 126, 127, 128, 132, 135, 135, 135, 137, 138, 141, 148, 150, 175, 177, 178, 178, 183, 186], "q = (0, 1/2, 1/2)": [19, 19, 20, 20, 23, 23, 26, 26, 31, 31, 36, 36, 41, 41, 43, 43, 76, 76, 82, 82, 89, 89, 97, 97, 119, 119, 122, 122, 122, 122, 126, 126, 132, 132, 135, 135, 135, 135, 140, 140, 145, 145, 178, 178, 178, 178, 187, 187], "q = (1/2, 0, 0)": [20, 20, 22, 22, 25, 25, 28, 28, 34, 34, 43, 43, 48, 48, 49, 49, 54, 54, 85, 85, 89, 89, 98, 98, 111, 111, 121, 121, 125, 125, 128, 128, 130, 130, 134, 134, 136, 136, 143, 143, 148, 148, 175, 175, 179, 179, 182, 182], "q = (1/2, 0, 1/2)": [21, 21, 24, 24, 26, 26, 29, 29, 32, 32, 41, 41, 44, 44, 48, 48, 73, 73, 77, 77, 92, 92, 96, 96, 116, 116, 121, 121, 127, 127, 129, 129, 131, 131, 133, 133, 138, 138, 142, 142, 144, 144, 175, 175, 179, 179, 185, 185]}, "dispersion_cm-1": {"(ζ, 0, 0)": {"ζ = 0": [0, 0, 0, 15, 18, 21, 24, 29, 29, 30, 31, 35, 44, 44, 46, 48, 52, 77, 78, 86, 89, 92, 95, 102, 111, 116, 116, 121, 125, 125, 127, 129, 130, 132, 133, 135, 135, 136, 140, 141, 147, 151, 174, 175, 177, 180, 181, 185], "ζ = 1/4*": [11, 11, 21, 22, 24, 26, 27, 28, 31, 32, 33, 37, 44, 45, 47, 48, 52, 68, 81, 88, 89, 93, 94, 101, 111, 114, 118, 123, 125, 125, 127, 129, 129, 132, 133, 135, 136, 137, 140, 143, 147, 150, 175, 175, 177, 179, 181, 184], "ζ = 1/2": [20, 20, 22, 22, 25, 25, 28, 28, 34, 34, 43, 43, 48, 48, 49, 49, 54, 54, 85, 85, 89, 89, 98, 98, 111, 111, 121, 121, 125, 125, 128, 128, 130, 130, 134, 134, 136, 136, 143, 143, 148, 148, 175, 175, 179, 179, 182, 182]}, "(0, ζ, 0)": {"ζ = 0": [0, 0, 0, 15, 18, 21, 24, 29, 29, 30, 31, 35, 44, 44, 46, 48, 52, 77, 78, 86, 89, 92, 95, 102, 111, 116, 116, 121, 125, 125, 127, 129, 130, 132, 133, 135, 135, 136, 140, 141, 147, 151, 174, 175, 177, 180, 181, 185], "ζ = 1/4*": [11, 12, 18, 19, 23, 24, 26, 27, 30, 31, 31, 34, 42, 43, 44, 48, 52, 75, 80, 86, 89, 92, 96, 102, 113, 117, 118, 122, 124, 126, 126, 127, 129, 132, 134, 135, 136, 137, 139, 141, 147, 150, 174, 176, 177, 179, 182, 186], "ζ = 1/2": [16, 19, 19, 19, 22, 22, 23, 26, 27, 28, 36, 38, 41, 46, 46, 48, 61, 61, 82, 86, 89, 92, 95, 102, 116, 119, 119, 121, 124, 124, 126, 127, 128, 132, 135, 135, 135, 137, 138, 141, 148, 150, 175, 177, 178, 178, 183, 186]}, "(0, 0, ζ)": {"ζ = 0": [0, 0, 0, 15, 18, 21, 24, 29, 29, 30, 31, 35, 44, 44, 46, 48, 52, 77, 78, 86, 89, 92, 95, 102, 111, 116, 116, 121, 125, 125, 127, 129, 130, 132, 133, 135, 135, 136, 140, 141, 147, 151, 174, 175, 177, 180, 181, 185], "ζ = 1/4*": [12, 13, 16, 20, 23, 23, 26, 27, 28, 28, 35, 37, 39, 42, 46, 46, 49, 82, 82, 85, 90, 91, 93, 100, 113, 118, 118, 120, 125, 126, 128, 129, 130, 131, 134, 135, 135, 135, 140, 140, 146, 149, 175, 176, 178, 180, 183, 186], "ζ = 1/2": [16, 16, 21, 21, 21, 21, 24, 24, 26, 26, 38, 38, 39, 39, 46, 46, 69, 69, 87, 87, 89, 89, 97, 97, 117, 117, 119, 119, 126, 126, 128, 128, 132, 132, 135, 135, 135, 135, 140, 140, 146, 146, 176, 176, 179, 179, 186, 186]}}, "density_of_states": {"bin_width_cm-1": 10, "percent_of_modes": [0, 4, 14, 5, 10, 1, 1, 2, 6, 5, 1, 5, 12, 13, 7, 0, 0, 8, 4]}, "mean_frequency_cm-1": 96, "mean_frequency_by_element_cm-1": {"Ag": 79, "Sb": 129, "Te": 101}, "debye_temperature_of_the_mean_frequency_K": 184, "widest_gap_cm-1": 23, "branch_groups": [{"branches": 24, "range_cm-1": [0, 102], "kinetic_energy_percent": {"Ag": 50, "Te": 40}}, {"branches": 18, "range_cm-1": [111, 151], "kinetic_energy_percent": {"Te": 67, "Ag": 33}}, {"branches": 6, "range_cm-1": [174, 187], "kinetic_energy_percent": {"Sb": 59, "Te": 40}}], "zero_point_energy_meV_per_atom": 17.9, "vibrational_free_energy_meV_per_atom": {"50 K": 15, "100 K": 5, "200 K": -29, "298 K": -76, "600 K": -262, "1000 K": -569}, "vibrational_entropy_J_per_K_mol_atoms": {"50 K": 12.6, "100 K": 24.8, "200 K": 40.4, "298 K": 50.0, "600 K": 67.2, "1000 K": 79.9}, "isochoric_heat_capacity_J_per_K_mol_atoms": {"50 K": 14.1, "100 K": 20.7, "200 K": 23.7, "298 K": 24.4, "600 K": 24.8, "1000 K": 24.9}, "isochoric_specific_heat_at_298_K_J_per_g_K": 0.204, "mean_on_site_force_constant_N_per_m": {"Ag": 52, "Sb": 148, "Te": 96}, "rms_displacement_along_one_axis_at_298_K_Å": {"Ag": 0.214, "Sb": 0.132, "Te": 0.166}, "rms_displacement_along_one_axis_at_0_K_Å": {"Ag": 0.057, "Sb": 0.042, "Te": 0.046}, "rms_displacement_by_axis_at_298_K_Å": {"Ag": {"a": 0.22, "b": 0.222, "c": 0.2}, "Sb": {"a": 0.137, "b": 0.133, "c": 0.126}, "Te": {"a": 0.172, "b": 0.172, "c": 0.154}}}, "structure": {"cell": {"a": 8.965, "b": 7.778, "c": 7.442}, "sites": [["Ag", "2a", 0, 0.1513, 0], ["Ag", "4b", 0.2416, 0.3201, 0.47], ["Sb", "2a", 0, 0.8327, 0.4846], ["Te", "2a", 0, 0.1611, 0.6236], ["Te", "2a", 0, 0.814, 0.1122], ["Te", "4b", 0.249, 0.343, 0.1025]], "relaxed_in": "r²SCAN+rVV10", "starting_structure": "a calculated one from the Alexandria database"}, "ground_state": {"method": "r²SCAN+rVV10", "program": "dft", "energy_above_hull_meV_per_atom": 83, "magnetic_order": "none"}, "notes_on_the_results": {"notes": ["The zone's boundary is listed only where a wave doubles the cell. The softest mode there has 55% of its kinetic energy on Ag and 44% on Te. Ag moves furthest.", "It's calculated as a metal, without LO–TO splitting, so if the real crystal has a gap, the top of each band of modes may be too low.", "The remaining notes are on the crystal's structure and ground state.", "Another structure of this formula, one from Alexandria in space group C2/m, lies 60 meV per atom below the crystal.", "Spin–orbit coupling takes the ground state's density of states at the Fermi level from 0.03 to 0.05 per eV per atom."]}, "run_times": {"this_property": ["r²SCAN+rVV10 single point, 172 runs: from 24 s (16 atoms, 128 k-points) to 11 min (32 atoms, 128 k-points) on 16 vCPUs, summing to 9.4 h.", "phonopy, phonon spectrum and thermal properties from given force constants (16 atoms): 2 s on 4 vCPUs (AMD EPYC).", "phonopy, phonon density of states from given force constants (16 atoms): 2 s on 4 vCPUs (AMD EPYC).", "phonopy, phonon dispersion from given force constants (16 atoms): 2 s on 4 vCPUs (AMD EPYC).", "Together these used 151 vCPU-hours."]}}